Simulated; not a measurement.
{"formula": "Ti6RhAl2", "space_group": "P-62m", "property": "magnetic ground state among collinear orders", "method": {"name": "r²SCAN", "program": "dft", "known_error": "On metals with no moment on V to Ni or in an f shell in our tests, it told rightly whether a magnet has a net moment or is an antiferromagnet in 4 of 7, gave moments to 7 of 18 that have no magnetic order, and made weak magnets' moments several times too large. Its competing phases and elements may have used any of our builds. Put on one zero, their energies agreed within 0.13 meV per atom in nine of ten, but about one magnetic run in fifty ended in another state."}, "notes": ["The moments are spins alone, and a site's is that within a sphere whose radius is about 0.4 of its atom's shortest bond.", "A label such as Ti1 counts that element's sites, in the structure's order."], "caution": "Some of these results are doubtful; see the notes after them.", "structure": {"cell": {"a": 7.539, "c": 3.047}, "sites": [["Ti", "3f", 0.3955, 0, 0], ["Ti", "3g", 0.7321, 0, 0.5], ["Rh", "1a", 0, 0, 0], ["Al", "2d", "1/3", "2/3", 0.5]], "relaxed_in": "r²SCAN", "starting_structure": "a calculated one from the Alexandria database"}, "values": {"magnetic_order": "antiferromagnetic", "kind_of_order_is_decided_in_this_method": true, "net_moment_μB_per_formula_unit": 0.0, "site_moments_μB": {"Ti1": [0.85, -0.85, 0.57, -0.57]}, "list_of_orders": [{"order": "the ground state's order (spins opposed in all of the Ti1–Ti1 pairs at 3.03 Å)", "energy_meV_per_magnetic_atom": -15.7}, {"order": "no moments", "energy_meV_per_magnetic_atom": 0}]}, "ground_state": {"method": "r²SCAN", "program": "dft", "energy_above_hull_meV_per_atom": 67}, "notes_on_the_results": {"notes": ["By their coarse meshes of k-points, the list's energies can be several meV off.", "Spins are opposed in all of the Ti1–Ti1 pairs at 3.05 Å and in 2/3 at 4.01 Å. Only some starts reach its moments, and DFT often gives such a metal moments that the real one lacks, so this one's may not be real.", "This is the lowest state found from ten collinear starts. The list's distances and energies, per magnetic atom, are from rougher runs with fewer k-points, on the structure relaxed from parallel spins. With the two compared states relaxed and with the full k-points, this state lies 18.0 meV per magnetic atom below the state without moments. The atoms that count as magnetic here are half of the Ti.", "In its magnetic order, a distortion shifts atoms by up to 0.01 Å, which is averaged out in the structure that is given."]}}